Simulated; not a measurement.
{"formula": "Mg5NiO6", "space_group": "C2/m", "property": "surface energy and band edges", "of": {"face": "(1 0 -1)", "termination": "Mg5NiO6, with Mg5NiO6 at 2.10 Å beneath it as cut"}, "method": {"name": "r²SCAN+U (U = 2.4 eV on Ni) on a slab, with HSE06 for the band edges that are marked so", "program": "dft", "known_error": "Magnets with a gap are untested, and on ten faces of other crystals ionisation energies were on average 0.8 eV too low in r²SCAN and 0.4 eV off in HSE06, and up to 1.7 and 1.1 too low. No slab in those tests had a U."}, "notes": ["The slab was started in the crystal's magnetic order, and no other was tried at the face.", "The band edges are the crystal's own, and leave out the face's states in the gap.", "The moments are sizes, for each element's outermost atoms, however deep those lie. Each is within a sphere whose radius is about 0.4 of its atom's shortest bond, so a change in that bond at the face changes the value by that alone.", "The cut breaks 18.9 Mg–O (2.09 to 2.10 Å) and 3.8 Ni–O (2.11 Å) bonds per nm², for the two new faces together.", "With a U, the d or f electrons at a face may have several states, and no other was sought.", "The slab is bare and stoichiometric. A learned potential (PET-OMat) chose its cut and starting positions, from which r²SCAN+U relaxed it, with its middle held. A reconstruction may have been missed.", "The remaining notes are on the crystal's structure and ground state.", "In our tests on oxides of divalent Mn or Ni, the gap in r²SCAN with a U was mostly too narrow, by up to 1.8 eV.", "r²SCAN+U can choose the wrong magnetic order, or give one to a crystal that really has none."], "structure": {"cell": {"a": 5.143, "b": 8.908, "c": 5.142, "beta": 109.47}, "sites": [["Mg", "2a", 0, 0, 0], ["Mg", "4g", 0, 0.3349, 0], ["Mg", "4h", 0, 0.1669, 0.5], ["Ni", "2d", 0, 0.5, 0.5], ["O", "4i", 0.2484, 0, 0.7515], ["O", "8j", 0.2485, 0.1676, 0.2486]], "relaxed_in": "r²SCAN+U (U = 2.4 eV on Ni)", "starting_structure": "a calculated one from the Alexandria database", "slab": {"atoms": 192, "thickness_A": 16.8, "surface_cell": {"a": 8.91, "b": 11.88, "gamma": 90.0}}}, "values": {"surface_energy_J_per_m2": 1.1, "ionisation_energy_eV": 5.17, "electron_affinity_eV": 0.81, "ionisation_energy_hse06_eV": 5.78, "electron_affinity_hse06_eV": 0.14, "gap_at_face_eV": 3.33, "filled_surface_states_above_valence_top_eV": 0.23, "empty_surface_states_below_conduction_bottom_eV": 0.8, "tensile_surface_stress_averaged_over_directions_N_per_m": 3.5, "outer_atoms_move_out_from_slab_middle_A": {"O": 0.02, "Mg": -0.02, "Ni": -0.04}, "moment_within_spheres_of_topmost_atoms_μB": {"Ni": 1.68}, "their_moment_within_spheres_in_the_crystal_μB": {"Ni": 1.69}}, "ground_state": {"method": "r²SCAN+U", "program": "dft", "energy_above_hull_meV_per_atom": 4, "magnetic_order": "antiferromagnetic"}, "run_times": {"this_property": ["The learned potential PET-OMat, first guess at the structure, which DFT may not use (24 atoms): 8 s on 4 vCPUs (AMD EPYC).", "The learned potential PET-OMat, screening and relaxations of candidate slabs, 5 runs: from 10 s (at most 96 atoms) to 2.1 min (at most 200 atoms, 10 faces) on 16 vCPUs, summing to 5.4 min.", "r²SCAN+U relaxation in a fixed cell, 6 runs (spin-polarised, cell with vacuum): from 74 s (120 atoms, 4 k-points, 4 steps) to 3.3 min (192 atoms, 4 k-points, 3 steps) on 16 vCPUs (AMD EPYC), summing to 11 min.", "r²SCAN+U single point, 12 runs (spin-polarised): from 13 s (24 atoms, 72 k-points) to 3.6 min (192 atoms, 6 k-points, cell with vacuum) on 16 vCPUs (AMD EPYC), summing to 14 min.", "r²SCAN+U single point with band energies, 3 runs (spin-polarised, cell with vacuum): from 6.0 min (192 atoms, 6 k-points, bands at 17 k-points) to 6.1 min (192 atoms, 6 k-points, bands at 14 k-points) on 16 vCPUs (AMD EPYC), summing to 18 min.", "r²SCAN+U single point with band energies, 2 runs (24 atoms, bands at 1 k-point, spin-polarised): 17 s (30 k-points) and 17 s (32 k-points) on 4 vCPUs (AMD EPYC).", "HSE06 single point with band energies (24 atoms, 30 k-points, bands at 6 k-points, spin-polarised): 51 s on 16 vCPUs (AMD EPYC).", "HSE06 single point, 3 runs (spin-polarised, cell with vacuum): from 35 min (96 atoms, 3 k-points) to 1.8 h (120 atoms, 4 k-points) on 32 vCPUs (AMD EPYC), summing to 3.6 h.", "Together these used 129 vCPU-hours.", "These runs were for 3 cuts of its faces together."]}}